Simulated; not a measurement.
{"formula": "LaCoN3", "space_group": "C2/m", "property": "elastic stiffness", "method": {"name": "r²SCAN, from the stresses under strains of about 1% with the atoms relaxed, at 0 K", "program": "dft", "known_error": "In our tests of r²SCAN on semiconductors and insulators without moments, the bulk modulus was typically 6% from the measured one (167 crystals), and the shear modulus 4%, mostly too high (57)."}, "notes": ["The constants are the independent ones, in Voigt's notation, with x along a and y in the plane of a and b.", "The first three moduli are a polycrystal's, as Hill's means of Reuss's and Voigt's bounds, and they give the sound speeds and the Debye temperature. The hydrostatic bulk modulus is a single crystal's, in the limit of zero pressure. The minimum conductivity is Cahill's estimate of what vibrations alone would carry in the same solid fully disordered, at high temperature, and isn't the crystal's.", "An elastically stable crystal can still have unstable vibrations.", "The remaining notes are on the crystal's structure and ground state.", "r²SCAN puts the magnetic metals Cr, Fe and Co too low in energy beside many of their compounds, so this crystal's energy above the hull may be too high."], "caution": "Some of these results are doubtful; see the notes after them.", "values": {"bulk_modulus_GPa": 81.5, "shear_modulus_GPa": 22.3, "young_modulus_GPa": 61.4, "poisson_ratio": 0.37, "elastically_stable": true, "elastic_constants_GPa": {"C11": 152, "C12": 52.7, "C13": 35.7, "C22": 105, "C23": 62.7, "C33": 189, "C44": 17.3, "C55": 10.9, "C66": 11.8, "C15": 4.2, "C25": -3.3, "C35": -4.8, "C46": -3.1}, "density_g_per_cm3": 5.07, "hydrostatic_bulk_modulus_GPa": 79.9, "bulk_modulus_bounds_GPa": [79.9, 83.1], "shear_modulus_bounds_GPa": [17.0, 27.6], "universal_anisotropy_index": 3.2, "bulk_over_shear_modulus": 3.65, "young_moduli_along_x_y_z_GPa": [122, 71.4, 150], "linear_compressibilities_along_x_y_z_per_TPa": [3.8, 6.15, 2.57], "longitudinal_sound_speed_km_per_s": 4.68, "transverse_sound_speed_km_per_s": 2.1, "mean_sound_speed_km_per_s": 2.37, "debye_temperature_K": 281, "minimum_lattice_thermal_conductivity_W_per_m_K": 0.79}, "structure": {"cell": {"a": 10.707, "b": 4.047, "c": 7.445, "beta": 103.04}, "sites": [["La", "4i", 0.1645, 0, 0.2996], ["Co", "4i", 0.4587, 0, 0.3457], ["N", "4i", 0.3506, 0, 0.9617], ["N", "4i", 0.3669, 0, 0.5266], ["N", "4i", 0.3943, 0, 0.1207]], "relaxed_in": "r²SCAN", "starting_structure": "a calculated one from the Materials Project"}, "ground_state": {"method": "r²SCAN", "program": "dft", "energy_above_hull_meV_per_atom": 36, "magnetic_order": "none"}, "notes_on_the_results": {"notes": ["The crystal is so anisotropic that its polycrystal's shear modulus, and what follows from that, is only a rough guide.", "The remaining notes are on the crystal's structure and ground state.", "At its size, the gap in r²SCAN is typically 20 to 40% too narrow, by our tests, and can be under half the real one."]}, "run_times": {"this_property": ["r²SCAN relaxation in a fixed cell for the elastic constants, 3 runs (10 atoms, 360 k-points): from 17 s (3 steps) to 24 s (6 steps) on 16 vCPUs (AMD EPYC), summing to 63 s.", "r²SCAN relaxation in a fixed cell for the elastic constants, 2 runs (10 atoms, 360 k-points, 6 steps): 4 s each on one H100 GPU.", "r²SCAN relaxation in a fixed cell for the elastic constants, 4 runs (10 atoms, 360 k-points): from 61 s to 2.0 min (both of those: 6 steps) on 4 vCPUs, summing to 5.7 min.", "r²SCAN single point for the elastic constants (10 atoms, 360 k-points): 28 s on 4 vCPUs (Intel Xeon 6975P-C).", "Together these used 42 vCPU-minutes and 8 s of an H100."]}}